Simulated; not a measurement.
{"formula": "ZnIn2TeSe3", "space_group": "P1", "property": "effective masses", "method": {"name": "r²SCAN+rVV10 without spin–orbit coupling or phonons, as the bare bands' conductivity masses, averaged over each edge's carriers at 300 K", "program": "The DFT code and BoltzTraP2 26.3.1", "known_error": "In our tests against HSE06 with spin–orbit coupling, r²SCAN's mean masses were 8% off for the electrons of 12 semiconductors and 13% off for the holes of nine, which were mostly too light."}, "notes": ["A carrier's mass is the harmonic mean over directions.", "The distance to the next band is the least at one k-point, among the states within 0.1 eV of the edge.", "Spin–orbit coupling on its heavy atoms can change the masses markedly.", "The remaining notes are on the crystal's structure and ground state.", "The gap in r²SCAN+rVV10 is typically 20 to 30% too narrow, by our tests."], "structure": {"cell": {"a": 5.817, "b": 5.836, "c": 7.105, "alpha": 113.3, "beta": 113.18, "gamma": 90.82}, "sites": [["Zn", "1a", 0, 0, 0], ["In", "1a", 0.2588, 0.7745, 0.5139], ["In", "1a", 0.4881, 0.5154, 0.0026], ["Te", "1a", 0.8619, 0.3536, 0.2822], ["Se", "1a", 0.0892, 0.1414, 0.7466], ["Se", "1a", 0.385, 0.9214, 0.26], ["Se", "1a", 0.6464, 0.6243, 0.7455]], "relaxed_in": "r²SCAN+rVV10", "starting_structure": "a calculated one from the Open Quantum Materials Database"}, "values": {"electron_mass_mₑ": 0.15, "electron_masses_by_direction_mₑ": {"at 7° from [11−1]": 0.13, "at 6° from [1−10]": 0.15, "at 13° from [111]": 0.18}, "electron_density_of_states_mass_mₑ": 0.14, "effective_density_of_conduction_states_at_300_K_per_cm3": 1.4e+18, "conduction_bottom_at": "Γ", "distance_to_the_next_conduction_band_eV": 1.12, "hole_mass_mₑ": 0.42, "hole_masses_by_direction_mₑ": {"at 6° from [11−1]": 0.17, "at 19° from [111]": 1.1, "at 19° from [1−10]": 2.8}, "hole_density_of_states_mass_mₑ": 0.77, "effective_density_of_valence_states_at_300_K_per_cm3": 1.7e+19, "valence_top_at": "Γ", "distance_to_the_next_valence_band_eV": 0.18}, "ground_state": {"method": "r²SCAN+rVV10", "program": "dft", "energy_above_hull_meV_per_atom": 9, "magnetic_order": "none"}, "run_times": {"this_property": ["r²SCAN+rVV10 single point with band energies, 5 runs (7 atoms, 4×4×4 k-mesh): from 13 s (bands at 269 k-points) to 21 s (bands at 299 k-points) on 16 vCPUs (AMD EPYC), summing to 81 s.", "BoltzTraP2, band interpolation and Boltzmann transport (7 atoms, 4 bands, 688 irreducible k-points): 9 s on 4 vCPUs (Intel Xeon).", "Together these used 22 vCPU-minutes."]}}